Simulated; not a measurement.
{"formula": "LiTaF6", "space_group": "R-3", "property": "spin–orbit splittings at the band edges", "method": {"name": "r²SCAN with spin–orbit coupling", "program": "dft", "known_error": "In our tests on 11 semiconductors with no atom heavier than tellurium, r²SCAN's split-off energies were typically 5% under the measured ones (in Carrier and Wei, arXiv:cond-mat/0403409), while its gaps are usually too narrow, and its spin splittings have had only one test against measurement (Sakano et al., arXiv:1205.3005)."}, "notes": ["The bands, and so the gap, were made self-consistent with spin–orbit coupling, with no atom moved.", "The crystal has an inversion, which with time reversal keeps every level twofold, so no band's spins are split.", "Coordinates of k are in the reciprocal axes of the conventional cell.", "The remaining notes are on the crystal's structure and ground state.", "The gap of a halide in r²SCAN is typically 25 to 35% too narrow, by our tests.", "With spin–orbit coupling a gap in r²SCAN is usually too narrow, so it needn't be nearer the real one than the gap without."], "values": {"r²SCAN_gap_without_the_coupling_eV": 7.12, "r²SCAN_gap_with_the_coupling_eV": 6.97, "valence_top_at": "Γ", "conduction_bottom_at": "zone-boundary point k = (0.5, 0, 0.5)", "valence_spin_splitting_meV": 0, "valence_spin_splitting_coefficient_α_eV_Å": 0, "conduction_split_off_energy_eV": 0.49, "conduction_spin_splitting_meV": 0, "conduction_spin_splitting_coefficient_α_eV_Å": 0}, "structure": {"cell": {"a": 5.205, "c": 13.618}, "sites": [["Li", "3a", 0, 0, 0], ["Ta", "3b", 0, 0, 0.5], ["F", "18f", 0.0088, 0.4023, 0.2475]], "relaxed_in": "r²SCAN", "starting_structure": "a calculated one from the Materials Project"}, "ground_state": {"method": "r²SCAN", "program": "dft", "energy_above_hull_meV_per_atom": 0, "magnetic_order": "none"}, "notes_on_the_results": {"notes": ["Without the coupling, the conduction edge at the zone-boundary point k = (0.5, 0, 0.5) has three levels within 119 meV. With it, the second pair of levels there lies 80 meV higher than the first, and the third 533 meV higher. That fits one threefold level which the crystal field has split, with a split-off energy of 485 meV, though the levels' orbitals weren't examined.", "Without the coupling, the valence edge isn't a threefold level that lies clear of the other bands, so it gets no split-off energy."]}, "run_times": {"this_property": ["r²SCAN+SOC single point with band energies (8 atoms, 98 k-points, with a search for the band edges over many further k-points): 7 s on 16 vCPUs (AMD EPYC)."]}}